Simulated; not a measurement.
{"formula": "MnGa2Br8", "space_group": "C2/m", "property": "Bader charges", "method": {"name": "r²SCAN+U+rVV10 (U = 1.7 eV on Mn), with Bader's analysis of the density", "program": "our DFT code", "known_error": "In our tests on over 100 crystals, our DFT code's and VASP's mean charges of an element differed by 0.01 e in the median, and by about 0.3 e at most, in perchlorates, where our DFT code's match a calculation with all the electrons."}, "notes": ["A Bader charge is not an oxidation state: in a salt it's usually smaller, and in an alloy it also counts how the atoms share the space.", "Our own script averages the atoms' charges, and gives any maximum of the density on a bond between two like atoms of a non-metal or metalloid to those atoms.", "The remaining notes are on the crystal's structure and ground state.", "In our tests on five chlorides and bromides, the gap in r²SCAN with a U was up to 1.5 eV too narrow.", "r²SCAN+U+rVV10 can choose the wrong magnetic order, or give one to a crystal that really has none."], "caution": "The crystal's structure or ground state is in some doubt; see the notes after the results.", "values": {"mean_charges_e": {"Mn": 1.36, "Ga": 1.4, "Br": -0.52}, "mean_basin_volumes_Å3": {"Mn": 12.4, "Ga": 12.6, "Br": 37.3}}, "structure": {"cell": {"a": 13.345, "b": 8.035, "c": 6.313, "beta": 92.99}, "sites": [["Mn", "2a", 0, 0, 0], ["Ga", "4i", 0.1782, 0, 0.6226], ["Br", "4i", 0.1747, 0, 0.2501], ["Br", "4i", 0.3428, 0, 0.7418], ["Br", "8j", 0.086, 0.2267, 0.7558]], "relaxed_in": "r²SCAN+U+rVV10 (U = 1.7 eV on Mn)", "starting_structure": "a calculated one from the Open Quantum Materials Database"}, "ground_state": {"method": "r²SCAN+U+rVV10", "program": "our DFT code", "energy_above_hull_meV_per_atom": 0, "magnetic_order": "antiferromagnetic"}, "notes_on_the_results": {"notes": ["The remaining notes are on the crystal's structure and ground state.", "The crystal's relaxation moved far from the starting structure."]}, "run_times": {"this_property": ["Our DFT code, r²SCAN+U+rVV10 single point with Bader charges (22 atoms, 72 k-points, spin-polarised): 79 s on 16 vCPUs (Intel Xeon)."]}}